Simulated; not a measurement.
{"formula": "LaRhC2", "space_group": "P4_1", "property": "barrier to an atom's migration", "of": {"atom": "La", "mechanism": "vacancy", "path": "the easiest"}, "method": {"name": "r²SCAN in a supercell, on paths from nudged elastic bands in the learned potential PET-MAD", "program": "The DFT code, with UPET 0.3.1 and ASE 3.30 for the paths", "known_error": ""}, "notes": ["The barrier is the least energy, above the lowest form of one isolated vacancy, at which the hops that were found join into an endless path. The energy to make the vacancy, its binding to other defects, and zero-point motion are left out.", "The supercell has 128 atoms and repeats every 11.3 Å, with the crystal's lattice held. The vacancy is neutral, since the crystal comes out as a metal. If the real one has a gap, its vacancy may be charged, and have another barrier.", "The potential's own figures and the size corrections come from structures that the learned potential PET-MAD relaxed and DFT didn't. The potential was trained on r²SCAN.", "Only hops between La's own sites were tried, though in an alloy a path through another element's may be lower.", "Each energy has its own size correction, for the strain between the defect and its periodic copies, which the potential finds in a cell of 256 atoms.", "The search follows a limited number of forms and hops, and can miss a lower path.", "Fixed settings of the search for hops, unless a run says otherwise: BFGS relaxes the defect's forms to 0.015 eV/Å or for 150 steps, whichever comes first. Each hop is first relaxed halfway along, in up to 5 of the roomiest ways past the atoms in between. Only hops that may bear on a barrier, and a few more, get a band, by one of those ways. Another way gets one only if its middle lies below that band's top, so a lower way can be missed. A band starts with 5 to 9 images between its ends, and has springs of 1 eV/Å² and the improved tangent. FIRE moves it to 0.3 eV/Å or for 25 steps, and then, with its top image climbing and looser limits for the others, to 0.04 eV/Å or for 80 steps. A band that passes a resting place is split there. A top image that hasn't settled is then moved on its own, by BFGS. A hop is given up if its ends relax to other places, if over 0.12 eV/Å is left on its top image, or if an atom jumps over 2.2 Å between images. In a larger cell BFGS relaxes each form and saddle to 0.01 eV/Å or for 110 steps, with a saddle kept from moving along its unstable mode, or along its band if none is found. It counts as lost there if its fastest atom's distance to one of its 4 nearest neighbours changes by over 0.3 Å. Any band still running 120 minutes into the search is stopped, and so is any relaxation at 180 minutes.", "Fixed settings of the denser bands in PET-MAD: up to 12 hops that still have no saddle, and may decide the easiest path or the barrier that was asked for, get such bands from two starts, and keep the lower. Those have 7 to 35 images between their ends, whatever number the run has set, and springs of 5 eV/Å². FIRE moves them whole for up to 250 steps, and only then do their top images climb, by BFGS. They are given up 220 minutes into the search, and in this potential the search's other two limits on time are 180 minutes longer than usual.", "Fixed settings of DFT's correction of a hop: it takes up to 10 quasi-Newton steps, which start from the potential's force constants and move no atom over 0.2 Å. They end once the next is predicted to change the energy by under 0.02 eV, or 0.06 after the last that is allowed, and that change is added. A saddle whose first forces reach 0.15 eV/Å (rms) is also tested by a step off it, if any step is left."], "caution": "The crystal's structure or ground state is in some doubt; see the notes after the results.", "structure": {"cell": {"a": 3.981, "c": 15.32}, "sites": [["La", "4a", 0.1509, 0.1501, 0], ["Rh", "4a", 0.34, 0.3512, 0.5938], ["C", "4a", 0.1561, 0.6554, 0.1373], ["C", "4a", 0.3317, 0.3521, 0.4589]], "relaxed_in": "r²SCAN", "starting_structure": "a calculated one from the Materials Project"}, "values": {"barrier_eV": 1.83, "path_crosses_the_crystal": "along c", "hops_calculated_in_DFT": [{"between": "two La sites", "length_Å": 4.01, "direction": "along ⟨101⟩", "saddle_above_the_lowest_form_eV": 1.83}], "neighbours_of_the_moving_atom": {"at_the_limiting_saddle": "4 C at 2.59 to 2.89 Å and 2 Rh at 2.67 Å", "nearest_other_atom_there": "Rh at 3.29 Å", "nearest_C_there_had_they_not_moved": "2.06 to 2.78 Å", "nearest_C_when_it_is_on_its_lattice_site": "8 at 2.83 to 2.94 Å"}, "size_correction_in_the_barrier_eV": -0.02, "by_the_learned_potential_alone": {"barrier_eV": 1.68, "energies_along_the_limiting_hop_without_size_correction_eV": [0.0, 0.25, 0.86, 1.44, 1.7, 1.5, 0.99, 0.35, 0.02], "limiting_hop_bows_by_Å": 0.1}}, "ground_state": {"method": "r²SCAN", "program": "dft", "energy_above_hull_meV_per_atom": 0, "magnetic_order": "none"}, "notes_on_the_results": {"notes": ["On the potential's vacancy and saddle, r²SCAN found forces of 0.16 eV/Å (rms). Relaxing them in r²SCAN moved atoms by up to 0.11 Å. That took 1 step for the vacancy and 2 steps for the saddle.", "Of 8 candidate hops, the potential has a finished band for 3. The search dropped 4 of the 8 beforehand, for lying over about 5 eV halfway or for sliding to another resting place. With no correction for the cell's size, it has the limiting hop's top at 1.70 eV. The lowest hops that this calculation left to the potential are one of 3.98 Å along a, with its top at 2.11 eV; another of 3.98 Å along a, at 2.89 eV. Those with no finished band include one of 4.73 Å in the ac plane, whose roughly relaxed middle lies at 3.77 eV.", "Joining hops into one network in all three directions takes 2.39 eV, by a calculation that rests partly on structures which only the potential relaxed.", "In the supercell the potential has 1.70 eV for the saddle that limits its own easiest path, and on the same structures, with no atom moved, a second potential, PET-OMat, has 1.56 eV.", "The remaining notes are on the crystal's structure and ground state.", "The ground state's bands, in r²SCAN, touch or overlap only slightly, and that functional can close a real gap."]}, "run_times": {"this_property": ["The learned potential PET-MAD, relaxations and nudged elastic bands for a vacancy's hops, then single points of the smaller cell in PET-OMat (127 atoms, at least 3 paths, minima and saddles relaxed again with 255 atoms): 3.6 min on 16 vCPUs (Intel Xeon).", "The learned potential PET-MAD, finite-difference Hessian to precondition DFT's steps, 2 runs (127 atoms): 2.6 min each on 4 vCPUs (AMD EPYC).", "r²SCAN single point, 2 runs (127 atoms, 36 k-points): 6.0 to 6.6 min each on 16 vCPUs (AMD EPYC).", "r²SCAN single point, 4 runs (127 atoms, 36 k-points): 5.8 to 6.8 min each on 16 vCPUs (AMD EPYC), summing to 25 min.", "Together these used 11 vCPU-hours."]}}